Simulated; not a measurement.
{"formula": "BaPtSn2", "space_group": "Cmcm", "property": "Mössbauer parameters", "of": {"nucleus": "119Sn"}, "method": {"name": "r²SCAN", "program": "dft", "known_error": "In our tests its isomer shifts missed 27 measured ones by 0.12 mm/s on average, and its splittings were typically a quarter off, and too large for tin(II)."}, "notes": ["The parameters are for atoms at rest. Velocities are for the γ ray of 23.87 keV. The splitting has the sign of eQVzz, for the excited level's tabulated quadrupole moment Q of −132 mb (Stone, IAEA, INDC(NDS)-0833, 2021).", "The isomer shift is against CaSnO₃ or SnO₂, from the density at the nucleus by a straight line that is fitted to the measured shifts of 27 sites. How well it ranks similar crystals hasn't been tested.", "Spin–orbit coupling is left out, which can move the gradients at and beside Pt and Sn. In our tests it moved some heavy elements' by next to nothing, and Bi's in Bi₂Se₃ by over half."], "structure": {"cell": {"a": 4.422, "b": 12.927, "c": 7.716}, "sites": [["Ba", "4c", 0, 0.055, 0.25], ["Pt", "4c", 0, 0.7837, 0.25], ["Sn", "8f", 0, 0.3354, 0.0511]], "relaxed_in": "r²SCAN", "starting_structure": "a calculated one from the Alexandria database"}, "values": {"sites": {"Sn": {"isomer_shift_mm_per_s": 2.04, "quadrupole_splitting_mm_per_s": -0.59, "Vzz_1e21_V_per_m2": 7.01, "asymmetry": 0.29, "Vzz_axis": "at 89° to its shortest bond (to Pt)"}}}, "ground_state": {"method": "r²SCAN", "program": "dft", "energy_above_hull_meV_per_atom": 0, "magnetic_order": "none"}, "notes_on_the_results": {"notes": ["By Löwdin's projections, Sn's valence shell holds 1.43 s and 2.70 p electrons, of which the p orbital along the axis of Vzz holds 0.85 electrons, and the two across it 0.92 each on average. These counts move charge from anions to cations, so they compare only between sites with like neighbours, and to about 0.03 electron. In our tests an imbalance of under 0.2 electron followed the gradient poorly. In a few test crystals an s electron was worth about +3.6 mm/s of shift, and a p electron −0.4."]}, "run_times": {"this_property": ["r²SCAN single point with electric field gradients, 2 runs (8 atoms): 17 s (900 k-points) and 35 s (1,920 k-points) on 16 vCPUs (AMD EPYC).", "r²SCAN single point (8 atoms, 384 k-points): 48 s on 4 vCPUs (AMD EPYC).", "Together these used 17 vCPU-minutes."]}}